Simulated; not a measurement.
{"formula": "Na2Si2O5", "space_group": "P2_1/c", "property": "electric field gradients and quadrupole couplings", "method": {"name": "r²SCAN", "program": "dft", "known_error": "In our tests on 74 crystals, 83 quadrupole couplings of various elements lay typically 10% from the measured ones, and within 25% four times in five, though small ones can be far off."}, "notes": ["The gradients are for atoms at rest. Vzz is the tensor's principal value of largest size. A coupling is the size of eQVzz/h, for the isotope's tabulated quadrupole moment Q (Stone, IAEA, INDC(NDS)-0833, 2021). A site's number counts its element's sites in the structure's order.", "The remaining notes are on the crystal's structure and ground state.", "A real form can lie above another if it is made at high pressure or temperature. DFT can also misrank two forms, as r²SCAN puts rutile above anatase, and hcp Co above bcc.", "The gap in r²SCAN is typically 20 to 30% too narrow, by our tests."], "caution": "Some of these results are doubtful; see the notes after them.", "values": {"sites": {"Na1": {"Vzz_1e21_V_per_m2": 1.04, "asymmetry": 0.98, "isotope": "23Na", "quadrupole_coupling_size_MHz": 2.61, "highest_NQR_line_MHz": 1.5}, "Na2": {"Vzz_1e21_V_per_m2": 0.57, "asymmetry": 0.23, "Vzz_axis": "at 75° to its shortest bond (to O)", "isotope": "23Na", "quadrupole_coupling_size_MHz": 1.43, "highest_NQR_line_MHz": 0.72}, "Si1": {"Vzz_1e21_V_per_m2": -3.45, "asymmetry": 0.18}, "Si2": {"Vzz_1e21_V_per_m2": -3.66, "asymmetry": 0.14}, "O1": {"Vzz_1e21_V_per_m2": 4.01, "asymmetry": 0.23, "isotope": "17O", "quadrupole_coupling_size_MHz": 2.48, "highest_NQR_line_MHz": 0.737}, "O2": {"Vzz_1e21_V_per_m2": 7.94, "asymmetry": 0.43, "isotope": "17O", "quadrupole_coupling_size_MHz": 4.92, "highest_NQR_line_MHz": 1.43}, "O3": {"Vzz_1e21_V_per_m2": 7.96, "asymmetry": 0.47, "isotope": "17O", "quadrupole_coupling_size_MHz": 4.93, "highest_NQR_line_MHz": 1.42}, "O4": {"Vzz_1e21_V_per_m2": 3.95, "asymmetry": 0.25, "isotope": "17O", "quadrupole_coupling_size_MHz": 2.45, "highest_NQR_line_MHz": 0.725}, "O5": {"Vzz_1e21_V_per_m2": 8.8, "asymmetry": 0.17, "isotope": "17O", "quadrupole_coupling_size_MHz": 5.45, "highest_NQR_line_MHz": 1.62}}}, "structure": {"cell": {"a": 4.825, "b": 11.996, "c": 9.633, "beta": 119.45}, "sites": [["Na", "4e", 0.1114, 0.0039, 0.37], ["Na", "4e", 0.3884, 0.5366, 0.6198], ["Si", "4e", 0.1395, 0.1965, 0.9488], ["Si", "4e", 0.4834, 0.679, 0.1764], ["O", "4e", 0.1364, 0.0739, 0.886], ["O", "4e", 0.2127, 0.727, 0.5734], ["O", "4e", 0.2211, 0.2035, 0.3586], ["O", "4e", 0.3748, 0.5531, 0.1345], ["O", "4e", 0.3945, 0.2088, 0.1377]], "relaxed_in": "r²SCAN", "starting_structure": "a measured one from the Crystallography Open Database"}, "ground_state": {"method": "r²SCAN", "program": "dft", "energy_above_hull_meV_per_atom": 6, "magnetic_order": "none"}, "notes_on_the_results": {"notes": ["Where the asymmetry is near 1, Vzz's sign and axis say little.", "The remaining notes are on the crystal's structure and ground state.", "The crystal lies 6 meV per atom above another structure of this formula, a measured one (COD 9011085) in space group P2_1/c too but with its atoms arranged differently."]}, "run_times": {"this_property": ["r²SCAN single point with electric field gradients (36 atoms, 96 k-points): 16 s on 16 vCPUs (AMD EPYC)."]}}